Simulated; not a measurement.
{"formula": "Cu3AsSe4", "space_group": "I-42m", "property": "vacancy", "of": {"defect": "Se vacancy", "charge": 0}, "method": {"name": "r²SCAN supercell, relaxed in a fixed cell", "program": "dft", "known_error": "In 25 pure metals the vacancy's energy was 0.3 eV from the measured one on average and up to 1.1 eV off; no alloy or metallic compound was checked, and of magnetic compounds only two oxides, whose O vacancies were 0.3 and 0.9 eV too high."}, "notes": ["It is in a supercell of 48 atoms that repeats every 10.4 Å.", "In the compound the chemical potential of Se is at most its element's, and wherever it is lower, the vacancy costs less by as much.", "The remaining notes are on the crystal's structure and ground state.", "r²SCAN puts Cu's and Ag's filled d levels too high, so such a compound's gap is typically 0.6 to 1.1 eV too narrow, and can close."], "caution": "The crystal's structure or ground state is in some doubt; see the notes after the results.", "structure": {"cell": {"a": 5.566, "c": 11.049}, "sites": [["Cu", "2a", 0, 0, 0], ["Cu", "4d", 0, 0.5, 0.25], ["As", "2b", 0, 0, 0.5], ["Se", "8i", 0.2462, 0.2462, 0.1289]], "relaxed_in": "r²SCAN", "starting_structure": "a calculated one from the Materials Project"}, "values": {"formation_energy_with_its_atom_put_in_its_element_eV": 1.08, "the_same_with_no_atom_moved_eV": 2.01, "element_as": "trigonal Se (space group P3_121)", "change_of_net_moment_muB": 0.0}, "ground_state": {"method": "r²SCAN", "program": "dft", "energy_above_hull_meV_per_atom": 0, "magnetic_order": "none"}, "notes_on_the_results": {"notes": ["Relaxing moves the nearest atoms: 3 Cu by 0.59 Å outwards on average; 1 As by 0.25 Å inwards. The distances that shorten by 0.4 Å or more, to under 3.6 Å, are 6 Cu–Cu from 3.93 to 3.44 Å and 3 As–Cu from 3.93 to 3.48 Å.", "A learned potential (PET-OMat) gave DFT its first guess. It also pushed the atoms around this vacancy to look for other minima, and the lowest that it reached in that way led DFT to a higher form. From the undistorted crystal, DFT reached the same energy. Also relaxed: the same site from a pushed guess, 0.46 eV higher (its largest move is Se's 2.56 Å and its shortest new contact is Cu–Se at 2.39 Å). That comparison is only on the relaxation's coarser k-points.", "The remaining notes are on the crystal's structure and ground state.", "Learned potentials relaxed some other structures of this formula and put them higher, and DFT didn't calculate them, so one may still be lower."]}, "run_times": {"this_property": ["The learned potential PET-OMat, relaxations of a supercell with a vacancy (47 atoms, 1 defect position): 31 s on 16 vCPUs (Intel Xeon).", "r²SCAN relaxation in a fixed cell, 4 runs (3×3×3 k-mesh): from 2.2 min (47 atoms, 5 steps) to 3.6 min (47 atoms, 6 steps) on 16 vCPUs (AMD EPYC), summing to 12 min.", "r²SCAN single point, 9 runs: from 56 s (8 atoms, 1,050 k-points) to 6.6 min (47 atoms, 175 k-points) on 16 vCPUs (AMD EPYC), summing to 24 min.", "r²SCAN single point (8 atoms, 162 k-points): 50 s on 4 vCPUs (Intel Xeon Platinum 8488C).", "Together these used 9.6 vCPU-hours.", "Its runs, timed or not, include those on the perfect crystal, but not any shared ones behind its element's energy."]}}